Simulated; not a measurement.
{"material": "VAu₂ on AlN(000-1)", "family": "contacts to nitride semiconductors", "design": {"semiconductor": "AlN", "face": "(000-1)", "contact": "VAu2"}, "name": "VAu₂ on AlN(000-1)", "semiconductor": "AlN", "semiconductor_face": "(000-1)", "contact": "VAu2", "contact_structure": "relaxed from COD 1510476", "contact_space_group": "Cmcm", "spin": "none, so any magnetic order is left out", "terminating_element": null, "segregated_element": null, "method": "Periodic cells of alternating semiconductor and contact, each with two interfaces and its own orientation of the contact, which takes the strain. The learned potential PET-MAD chose each cell's endings and arrangement. Our DFT code then relaxed all but the semiconductor's middle in r²SCAN (PAW, 480 eV). A barrier joins r²SCAN's Fermi level to the bulk's HSE06 band edges through the electrostatic potential in that middle, with spin–orbit coupling in the valence edge. It is the named face's, and the interface energy is the mean of that face's and the opposite one's. The interface energy is against the bulk semiconductor and the strained contact, whose strain energy is the learned potential's, at the chemical potentials given, which are in the middle of any range that is left free, and against the pure element for any added atoms. That with no reservoir has each cell at the potentials that favour it least, of those that the two crystals allow. A relaxation has settled once its forces are under 0.12 eV/Å and the next step promises under 0.03 eV, or once they are under 0.35 eV/Å and two steps have gained under 0.03 eV.", "check_against_measurements": {"summary": "This method failed its comparison with measurements on such contacts. Against published electron barriers of 13 contacts on GaN and AlN, it was 1.16 eV off (root mean square), though studies of n-type and p-type layers differ by more than that among themselves. Within one study, the difference between two contacts was 1.00 eV off, which is worse than the 0.42 eV of predicting none. AlGaN₂, BN, most compounds and interface energies are unchecked. That comparison came before the search was made to favour stoichiometric faces, and a rerun of most of its cases was still worse than predicting none. The calculated gaps of GaN and AlN are 3.15 and 5.61 eV, against a measured 3.43 (Liu et al., MRS Proceedings) and 6.02 (Physical Review B 82, 075208, 2010). So these values are this method's, and aren't known to be a real contact's.", "properties": {}}, "notes": ["on this polar face the barrier is rough, as the potential's slope in the semiconductor's middle is followed in a straight line to the face", "every interface is clean and at 0 K; the search lets the outer 3 to 4 Å of each crystal mix, which for a reactive metal can take up most or all of the contact, as that may be only 11 Å thick", "the search is short and can miss the lowest arrangement, and the barriers have no image lowering or band bending", "the k-mesh is shifted to leave out the zone's centre, so states at a band's very edge aren't sampled; a negative barrier means that the Fermi level lies in the band, and its size is rough", "VASP supplied the band edges' small steps from the k-mesh to the true extrema, and the spin–orbit shift", "in choosing the cells, any more or less N than a stoichiometric face has was priced at whichever end of the semiconductor's range of chemical potentials favours it least", "the search could add or remove outer atoms, so the element that meets the contact needn't be the one that usually ends this face"], "electron_barrier_eV": 2.83, "hole_barrier_eV": 2.78, "hse06_band_gap_eV": 5.61, "interface_energy_J_per_m2": 1.51, "interface_energy_with_no_reservoir_J_per_m2": 1.51, "values_are": "means over the cells", "cells_without_a_result": 0, "barrier_standard_error_eV": 0.19, "barrier_standard_error_is": "from the 0.27 eV by which such a contact's cells usually scatter", "chemical_potentials_against_the_elements_eV": {"Al": -1.63, "N": -1.63, "V": 0.02, "Au": 0.02}, "cells": [{"contact_face": "(001)", "contact_strains_percent": [-2.3, -2.9], "area_angstrom2": 58.5, "formula": "Al63Au37N63V16", "electron_barrier_eV": 2.81, "hole_barrier_eV": 2.8, "interface_energy_J_per_m2": 1.63, "rough_electron_barrier_at_the_opposite_face_eV": 2.53, "k_mesh": [4, 4, 1], "largest_force_eV_per_angstrom": 0.082, "relaxation_settled": true, "thickest_mixed_layer_angstrom": 0.0, "contact_atoms": 53, "contact_atoms_over_3.6_angstrom_from_the_semiconductors": 36, "structure_from_the_learned_potential": {"lattice_angstrom": [[6.212, 5.38, 0.0], [-7.765, 2.69, 0.0], [-2.643, 1.44, 37.673]], "species": ["V", "V", "V", "Au", "Au", "Au", "Au", "Au", "Au", "V", "Au", "Au", "Au", "Au", "Au", "Au", "Au", "Au", "Al", "Al", "Al", "Al", "Al", "Al", "Al", "N", "N", "N", "N", "N", "N", "N", "Al", "Al", "Al", "Al", "Al", "Al", "Al", "N", "N", "N", "N", "N", "N", "N", "Al", "Al", "Al", "Al", "Al", "Al", "Al", "N", "N", "N", "N", "N", "N", "N", "Al", "Al", "Al", "Al", "Al", "Al", "Al", "N", "N", "N", "N", "N", "N", "N", "Al", "Al", "Al", "Al", "Al", "Al", "Al", "N", "N", "N", "N", "N", "N", "N", "Al", "Al", "Al", "Al", "Al", "Al", "Al", "N", "N", "N", "N", "N", "N", "N", "Al", "Al", "Al", "Al", "Al", "Al", "Al", "N", "N", "N", "N", "N", "N", "N", "Al", "Al", "Al", "Al", "Al", "Al", "Al", "N", "N", "N", "N", "N", "N", "N", "Al", "Al", "Al", "Al", "Al", "Al", "Al", "N", "N", "N", "N", "N", "N", "N", "V", "V", "V", "Au", "Au", "Au", "Au", "Au", "Au", "Au", "Au", "Au", "Au", "Au", "V", "V", "V", "Au", "Au", "Au", "Au", "Au", "Au", "V", "V", "V", "V", "V", "V", "Au", "Au", "Au", "Au", "Au", "Au"], "cartesian_positions_angstrom": [[-5.703, 2.977, -15.686], [-1.075, 3.91, -15.795], [3.632, 4.793, -15.392], [1.575, 3.022, -15.411], [-3.574, 4.792, -15.328], [1.075, 5.713, -15.381], [-3.069, 2.122, -15.329], [-0.472, 1.246, -15.261], [-1.499, 6.599, -15.2], [3.202, 3.635, -13.367], [-1.501, 2.658, -12.808], [2.672, 6.142, -12.763], [1.158, 1.848, -12.74], [-4.121, 3.565, -12.681], [-2.126, 5.341, -12.634], [5.215, 5.311, -12.64], [0.055, 7.14, -12.652], [0.59, 4.449, -12.634], [3.111, 5.404, -10.294], [1.53, 2.68, -10.296], [-3.08, 5.363, -10.26], [-4.669, 2.69, -10.273], [-1.548, 8.061, -10.244], [0.005, 5.383, -10.253], [-1.553, 2.695, -10.223], [3.107, 3.585, -9.759], [-1.552, 0.899, -9.659], [1.557, 6.281, -9.665], [-3.111, 3.579, -9.653], [-6.214, 3.587, -9.663], [0.002, 3.586, -9.656], [-1.543, 6.273, -9.642], [3.104, 3.587, -7.774], [-1.553, 0.896, -7.732], [1.554, 6.277, -7.738], [-6.211, 3.587, -7.738], [-3.11, 3.584, -7.73], [-1.549, 6.276, -7.725], [0.002, 3.587, -7.732], [3.106, 5.37, -7.19], [-3.114, 5.384, -7.189], [1.561, 2.693, -7.188], [-1.553, 2.69, -7.175], [0.001, 0.003, -7.174], [0.003, 5.378, -7.172], [-4.66, 2.687, -7.173], [-4.659, 2.689, -5.26], [-3.11, 5.381, -5.266], [-1.552, 2.689, -5.259], [0.002, 5.379, -5.258], [0.001, 0.001, -5.259], [1.558, 2.691, -5.266], [3.106, 5.375, -5.267], [-6.211, 3.588, -4.689], [3.106, 3.586, -4.688], [-3.106, 3.588, -4.691], [-1.555, 6.275, -4.692], [-1.556, 0.894, -4.691], [0.002, 3.584, -4.69], [1.555, 6.275, -4.689], [-6.212, 3.586, -2.781], [3.106, 3.586, -2.781], [-3.106, 3.586, -2.781], [-1.553, 6.276, -2.781], [-1.553, 0.897, -2.781], [0.0, 3.586, -2.781], [1.553, 6.276, -2.781], [-4.659, 2.69, -2.193], [-3.106, 5.38, -2.193], [-1.553, 2.69, -2.193], [0.0, 5.38, -2.193], [0.0, 0.0, -2.193], [1.553, 2.69, -2.193], [3.106, 5.38, -2.193], [-4.659, 2.69, -0.294], [-3.106, 5.38, -0.294], [-1.553, 2.69, -0.294], [0.0, 5.38, -0.294], [0.0, 0.0, -0.294], [1.553, 2.69, -0.294], [3.106, 5.38, -0.294], [-6.212, 3.586, 0.294], [3.106, 3.586, 0.294], [-3.106, 3.586, 0.294], [-1.553, 6.276, 0.294], [-1.553, 0.897, 0.294], [0.0, 3.586, 0.294], [1.553, 6.276, 0.294], [-6.212, 3.586, 2.193], [3.106, 3.586, 2.193], [-3.106, 3.586, 2.193], [-1.553, 6.276, 2.193], [-1.553, 0.897, 2.193], [0.0, 3.586, 2.193], [1.553, 6.276, 2.193], [-4.659, 2.69, 2.781], [-3.106, 5.38, 2.781], [-1.553, 2.69, 2.781], [0.0, 5.38, 2.781], [0.0, 0.0, 2.781], [1.553, 2.69, 2.781], [3.106, 5.38, 2.781], [-4.659, 2.683, 4.678], [-3.099, 5.383, 4.677], [-1.555, 2.683, 4.669], [0.001, 5.379, 4.673], [-0.003, 0.004, 4.672], [1.549, 2.692, 4.671], [3.112, 5.38, 4.672], [-6.217, 3.587, 5.27], [3.104, 3.588, 5.27], [-3.101, 3.583, 5.269], [-1.544, 6.287, 5.286], [-1.553, 0.897, 5.307], [-0.013, 3.584, 5.278], [1.559, 6.261, 5.283], [3.109, 3.595, 7.149], [-6.222, 3.588, 7.149], [-3.105, 3.587, 7.148], [-0.035, 3.592, 7.16], [-1.527, 6.299, 7.178], [1.564, 6.236, 7.172], [-1.551, 0.896, 7.212], [-3.095, 5.391, 7.717], [-4.663, 2.672, 7.701], [1.534, 2.704, 7.733], [0.003, 5.362, 7.795], [0.015, 0.024, 7.837], [3.126, 5.354, 7.834], [-1.576, 2.695, 7.837], [-3.031, 5.442, 9.568], [-4.652, 2.592, 9.541], [1.485, 2.74, 9.575], [-7.721, 2.713, 9.757], [0.001, 5.381, 9.712], [-1.634, 2.721, 9.742], [3.123, 5.318, 9.755], [-1.533, 6.295, 10.211], [1.577, 6.246, 10.181], [-3.25, 3.677, 10.196], [3.108, 3.451, 10.254], [-6.077, 3.655, 10.22], [-1.559, 0.906, 10.364], [-0.034, 3.565, 10.329], [-4.671, 4.454, 11.404], [-1.368, 1.295, 12.253], [-0.119, 3.16, 12.24], [-1.452, 5.972, 12.458], [1.61, 6.539, 12.348], [-6.712, 3.18, 12.622], [2.549, 3.882, 12.787], [-2.712, 3.444, 12.792], [-0.39, 4.596, 14.668], [-4.95, 3.698, 14.668], [-1.969, 0.128, 14.56], [0.132, 1.928, 14.855], [-2.971, 5.568, 14.848], [1.684, 6.348, 14.995], [-7.059, 1.946, 15.092], [2.234, 3.693, 15.324], [-2.401, 2.743, 15.305], [-3.191, 1.4, 17.547], [-1.63, 5.876, 17.384], [1.445, 2.272, 17.457], [-0.674, 0.491, 17.248], [0.902, 5.006, 17.454], [-3.777, 4.099, 17.323], [3.459, 4.09, 17.062], [-1.183, 3.199, 17.035], [-5.886, 2.307, 16.987], [-1.808, 1.477, 20.239], [-0.288, 5.975, 20.048], [2.846, 2.356, 20.095], [4.814, 4.176, 19.7], [0.175, 3.256, 19.771], [-4.493, 2.359, 19.856], [2.257, 5.06, 19.918], [-2.368, 4.14, 19.717], [-7.039, 3.229, 19.719]]}, "structure_relaxed_in_r2scan": {"lattice_angstrom": [[6.212, 5.38, 0.0], [-7.765, 2.69, 0.0], [-2.65, 1.536, 37.562]], "species": ["V", "V", "V", "Au", "Au", "Au", "Au", "Au", "Au", "V", "Au", "Au", "Au", "Au", "Au", "Au", "Au", "Au", "Al", "Al", "Al", "Al", "Al", "Al", "Al", "N", "N", "N", "N", "N", "N", "N", "Al", "Al", "Al", "Al", "Al", "Al", "Al", "N", "N", "N", "N", "N", "N", "N", "Al", "Al", "Al", "Al", "Al", "Al", "Al", "N", "N", "N", "N", "N", "N", "N", "Al", "Al", "Al", "Al", "Al", "Al", "Al", "N", "N", "N", "N", "N", "N", "N", "Al", "Al", "Al", "Al", "Al", "Al", "Al", "N", "N", "N", "N", "N", "N", "N", "Al", "Al", "Al", "Al", "Al", "Al", "Al", "N", "N", "N", "N", "N", "N", "N", "Al", "Al", "Al", "Al", "Al", "Al", "Al", "N", "N", "N", "N", "N", "N", "N", "Al", "Al", "Al", "Al", "Al", "Al", "Al", "N", "N", "N", "N", "N", "N", "N", "Al", "Al", "Al", "Al", "Al", "Al", "Al", "N", "N", "N", "N", "N", "N", "N", "V", "V", "V", "Au", "Au", "Au", "Au", "Au", "Au", "Au", "Au", "Au", "Au", "Au", "V", "V", "V", "Au", "Au", "Au", "Au", "Au", "Au", "V", "V", "V", "V", "V", "V", "Au", "Au", "Au", "Au", "Au", "Au"], "cartesian_positions_angstrom": [[-5.656, 2.953, -15.685], [-1.027, 3.906, -15.746], [3.686, 4.789, -15.427], [1.612, 2.994, -15.447], [-3.512, 4.789, -15.322], [1.137, 5.688, -15.336], [-2.998, 2.114, -15.307], [-0.422, 1.221, -15.292], [-1.429, 6.604, -15.209], [3.141, 3.598, -13.412], [-1.544, 2.589, -12.775], [2.647, 6.085, -12.771], [1.126, 1.807, -12.759], [-4.162, 3.493, -12.713], [-2.178, 5.283, -12.674], [5.204, 5.255, -12.644], [0.019, 7.077, -12.595], [0.545, 4.397, -12.623], [3.111, 5.405, -10.313], [1.519, 2.683, -10.318], [-3.078, 5.363, -10.277], [-4.676, 2.694, -10.286], [-1.542, 8.058, -10.261], [0.001, 5.393, -10.263], [-1.556, 2.698, -10.234], [3.103, 3.584, -9.758], [-1.549, 0.9, -9.655], [1.557, 6.284, -9.656], [-3.114, 3.58, -9.649], [-6.214, 3.593, -9.652], [-0.006, 3.592, -9.646], [-1.55, 6.275, -9.63], [3.102, 3.588, -7.803], [-1.553, 0.897, -7.753], [1.554, 6.281, -7.756], [-6.212, 3.591, -7.753], [-3.112, 3.586, -7.749], [-1.552, 6.278, -7.739], [0.0, 3.59, -7.747], [3.105, 5.372, -7.184], [-3.117, 5.385, -7.181], [1.56, 2.697, -7.18], [-1.555, 2.691, -7.167], [0.0, 0.005, -7.164], [0.003, 5.382, -7.163], [-4.662, 2.69, -7.164], [-4.66, 2.69, -5.266], [-3.112, 5.383, -5.274], [-1.554, 2.691, -5.266], [0.001, 5.38, -5.265], [-0.001, 0.003, -5.266], [1.557, 2.693, -5.274], [3.105, 5.376, -5.276], [-6.212, 3.59, -4.682], [3.105, 3.588, -4.68], [-3.107, 3.59, -4.683], [-1.555, 6.277, -4.684], [-1.556, 0.897, -4.683], [0.002, 3.586, -4.683], [1.555, 6.276, -4.682], [-6.212, 3.586, -2.781], [3.106, 3.586, -2.781], [-3.106, 3.586, -2.781], [-1.553, 6.276, -2.781], [-1.553, 0.897, -2.781], [0.0, 3.586, -2.781], [1.553, 6.276, -2.781], [-4.659, 2.69, -2.193], [-3.106, 5.38, -2.193], [-1.553, 2.69, -2.193], [0.0, 5.38, -2.193], [0.0, 0.0, -2.193], [1.553, 2.69, -2.193], [3.106, 5.38, -2.193], [-4.659, 2.69, -0.294], [-3.106, 5.38, -0.294], [-1.553, 2.69, -0.294], [0.0, 5.38, -0.294], [0.0, 0.0, -0.294], [1.553, 2.69, -0.294], [3.106, 5.38, -0.294], [-6.212, 3.586, 0.294], [3.106, 3.586, 0.294], [-3.106, 3.586, 0.294], [-1.553, 6.276, 0.294], [-1.553, 0.897, 0.294], [0.0, 3.586, 0.294], [1.553, 6.276, 0.294], [-6.212, 3.586, 2.193], [3.106, 3.586, 2.193], [-3.106, 3.586, 2.193], [-1.553, 6.276, 2.193], [-1.553, 0.897, 2.193], [0.0, 3.586, 2.193], [1.553, 6.276, 2.193], [-4.659, 2.69, 2.781], [-3.106, 5.38, 2.781], [-1.553, 2.69, 2.781], [0.0, 5.38, 2.781], [0.0, 0.0, 2.781], [1.553, 2.69, 2.781], [3.106, 5.38, 2.781], [-4.661, 2.681, 4.688], [-3.1, 5.381, 4.687], [-1.559, 2.681, 4.677], [-0.001, 5.378, 4.681], [-0.004, 0.001, 4.681], [1.548, 2.69, 4.68], [3.11, 5.377, 4.68], [-6.217, 3.586, 5.261], [3.103, 3.586, 5.26], [-3.104, 3.583, 5.258], [-1.544, 6.284, 5.278], [-1.554, 0.894, 5.293], [-0.014, 3.583, 5.263], [1.557, 6.259, 5.273], [3.107, 3.591, 7.156], [-6.224, 3.582, 7.155], [-3.108, 3.583, 7.152], [-0.037, 3.588, 7.158], [-1.529, 6.291, 7.188], [1.563, 6.231, 7.18], [-1.553, 0.891, 7.212], [-3.1, 5.385, 7.696], [-4.665, 2.668, 7.682], [1.53, 2.699, 7.708], [0.004, 5.355, 7.779], [0.01, 0.016, 7.81], [3.124, 5.353, 7.81], [-1.579, 2.691, 7.804], [-3.048, 5.425, 9.572], [-4.647, 2.596, 9.543], [1.473, 2.738, 9.568], [-7.724, 2.701, 9.752], [0.003, 5.364, 9.727], [-1.63, 2.718, 9.732], [3.119, 5.315, 9.759], [-1.538, 6.276, 10.177], [1.577, 6.246, 10.164], [-3.242, 3.665, 10.174], [3.098, 3.461, 10.211], [-6.09, 3.642, 10.174], [-1.552, 0.905, 10.326], [-0.039, 3.548, 10.317], [-4.743, 4.475, 11.424], [-1.391, 1.29, 12.237], [-0.156, 3.09, 12.264], [-1.39, 5.949, 12.424], [1.624, 6.551, 12.352], [-6.734, 3.147, 12.59], [2.524, 3.916, 12.78], [-2.732, 3.452, 12.749], [-0.349, 4.566, 14.624], [-4.921, 3.614, 14.561], [-1.92, 0.048, 14.49], [0.167, 1.898, 14.862], [-2.931, 5.501, 14.808], [1.742, 6.292, 14.996], [-7.043, 1.911, 15.006], [2.285, 3.589, 15.305], [-2.333, 2.678, 15.193], [-3.151, 1.485, 17.474], [-1.589, 5.951, 17.336], [1.477, 2.321, 17.478], [-0.641, 0.557, 17.19], [0.949, 5.06, 17.373], [-3.737, 4.165, 17.166], [3.498, 4.178, 17.038], [-1.131, 3.292, 17.02], [-5.838, 2.386, 16.952], [-1.804, 1.571, 20.091], [-0.286, 6.058, 19.958], [2.862, 2.434, 19.996], [4.816, 4.269, 19.634], [0.169, 3.356, 19.702], [-4.495, 2.452, 19.716], [2.271, 5.143, 19.832], [-2.392, 4.242, 19.598], [-7.05, 3.313, 19.687]]}}, {"contact_face": "(001)", "contact_strains_percent": [-4.0, -4.6], "area_angstrom2": 75.2, "formula": "Al81Au46N81V24", "electron_barrier_eV": 2.86, "hole_barrier_eV": 2.75, "interface_energy_J_per_m2": 1.39, "rough_electron_barrier_at_the_opposite_face_eV": 2.58, "k_mesh": [4, 4, 1], "largest_force_eV_per_angstrom": 0.084, "relaxation_settled": true, "thickest_mixed_layer_angstrom": 0.0, "contact_atoms": 70, "contact_atoms_over_3.6_angstrom_from_the_semiconductors": 48, "structure_from_the_learned_potential": {"lattice_angstrom": [[9.318, 0.0, 0.0], [4.659, 8.069, 0.0], [-2.481, -2.366, 37.681]], "species": ["V", "V", "V", "V", "Au", "Au", "Au", "Au", "Au", "Au", "Au", "Au", "V", "V", "V", "V", "Au", "Au", "Au", "Au", "Au", "Au", "Au", "Au", "Al", "Al", "Al", "Al", "Al", "Al", "Al", "Al", "Al", "N", "N", "N", "N", "N", "N", "N", "N", "N", "Al", "Al", "Al", "Al", "Al", "Al", "Al", "Al", "Al", "N", "N", "N", "N", "N", "N", "N", "N", "N", "Al", "Al", "Al", "Al", "Al", "Al", "Al", "Al", "Al", "N", "N", "N", "N", "N", "N", "N", "N", "N", "Al", "Al", "Al", "Al", "Al", "Al", "Al", "Al", "Al", "N", "N", "N", "N", "N", "N", "N", "N", "N", "Al", "Al", "Al", "Al", "Al", "Al", "Al", "Al", "Al", "N", "N", "N", "N", "N", "N", "N", "N", "N", "Al", "Al", "Al", "Al", "Al", "Al", "Al", "Al", "Al", "N", "N", "N", "N", "N", "N", "N", "N", "N", "Al", "Al", "Al", "Al", "Al", "Al", "Al", "Al", "Al", "N", "N", "N", "N", "N", "N", "N", "N", "N", "Al", "Al", "Al", "Al", "Al", "Al", "Al", "Al", "Al", "N", "N", "N", "N", "N", "N", "N", "N", "N", "Al", "Al", "Al", "Al", "Al", "Al", "Al", "Al", "Al", "N", "N", "N", "N", "N", "N", "N", "N", "N", "V", "V", "V", "V", "Au", "Au", "Au", "Au", "Au", "Au", "Au", "Au", "Au", "Au", "Au", "Au", "Au", "Au", "V", "V", "V", "V", "Au", "Au", "Au", "Au", "Au", "Au", "Au", "Au", "V", "V", "V", "V", "V", "V", "V", "V", "Au", "Au", "Au", "Au", "Au", "Au", "Au", "Au"], "cartesian_positions_angstrom": [[4.741, 3.745, -15.567], [9.405, 3.748, -15.546], [7.067, 7.789, -15.552], [11.741, 7.788, -15.528], [9.418, 6.485, -15.325], [14.079, 6.462, -15.213], [11.749, 5.116, -15.404], [7.09, 2.44, -15.195], [11.749, 2.44, -15.204], [9.421, 1.087, -15.416], [7.081, 5.112, -15.405], [4.754, 1.085, -15.388], [11.668, 6.798, -13.322], [7.018, 6.797, -13.321], [4.691, 2.786, -13.334], [9.351, 2.754, -13.315], [9.331, 5.365, -12.776], [13.992, 8.087, -12.722], [11.648, 4.055, -12.599], [9.334, 8.042, -12.619], [7.022, 4.054, -12.597], [6.977, 1.348, -12.557], [4.677, 5.359, -12.544], [2.371, 1.347, -12.559], [3.126, 5.354, -10.299], [7.735, 2.684, -10.3], [6.206, 0.031, -10.31], [1.586, 2.685, -10.304], [6.195, 5.355, -10.299], [3.116, 0.031, -10.313], [4.66, 2.693, -10.132], [9.319, 5.377, -10.27], [9.319, 0.003, -10.188], [10.893, 6.288, -9.734], [7.745, 6.289, -9.735], [9.319, 3.56, -9.728], [4.66, 6.271, -9.648], [7.761, 0.901, -9.643], [3.109, 3.586, -9.628], [6.212, 3.586, -9.628], [4.661, 0.901, -9.641], [1.559, 0.902, -9.647], [10.881, 6.283, -7.776], [7.756, 6.283, -7.776], [9.318, 3.574, -7.772], [6.218, 3.59, -7.712], [3.1, 3.59, -7.712], [4.659, 0.889, -7.719], [7.761, 0.899, -7.728], [4.659, 6.272, -7.73], [1.558, 0.9, -7.731], [9.318, 5.38, -7.228], [12.418, 5.385, -7.175], [7.772, 2.692, -7.173], [6.218, 5.385, -7.175], [10.872, 8.062, -7.176], [10.864, 2.692, -7.172], [13.978, 8.069, -7.176], [7.764, 8.062, -7.176], [4.66, 2.688, -7.169], [0.001, -0.0, -5.261], [10.867, 2.691, -5.259], [12.421, 5.383, -5.26], [7.766, 8.065, -5.261], [4.66, 2.689, -5.254], [6.216, 5.382, -5.26], [10.872, 8.065, -5.261], [7.77, 2.691, -5.259], [9.319, 5.38, -5.286], [7.765, 0.896, -4.689], [9.318, 3.592, -4.69], [10.866, 6.273, -4.691], [1.554, 0.896, -4.689], [3.105, 3.587, -4.69], [4.659, 6.275, -4.689], [4.659, 0.894, -4.689], [6.213, 3.587, -4.689], [7.77, 6.273, -4.691], [7.765, 0.897, -2.781], [9.318, 3.586, -2.781], [10.871, 6.276, -2.781], [1.553, 0.897, -2.781], [3.106, 3.586, -2.781], [4.659, 6.276, -2.781], [4.659, 0.897, -2.781], [6.212, 3.586, -2.781], [7.765, 6.276, -2.781], [0.0, 0.0, -2.193], [10.871, 2.69, -2.193], [12.424, 5.38, -2.193], [7.765, 8.069, -2.193], [4.659, 2.69, -2.193], [6.212, 5.38, -2.193], [10.871, 8.069, -2.193], [7.765, 2.69, -2.193], [9.318, 5.38, -2.193], [0.0, 0.0, -0.294], [10.871, 2.69, -0.294], [12.424, 5.38, -0.294], [7.765, 8.069, -0.294], [4.659, 2.69, -0.294], [6.212, 5.38, -0.294], [10.871, 8.069, -0.294], [7.765, 2.69, -0.294], [9.318, 5.38, -0.294], [7.765, 0.897, 0.294], [9.318, 3.586, 0.294], [10.871, 6.276, 0.294], [1.553, 0.897, 0.294], [3.106, 3.586, 0.294], [4.659, 6.276, 0.294], [4.659, 0.897, 0.294], [6.212, 3.586, 0.294], [7.765, 6.276, 0.294], [7.765, 0.897, 2.193], [9.318, 3.586, 2.193], [10.871, 6.276, 2.193], [1.553, 0.897, 2.193], [3.106, 3.586, 2.193], [4.659, 6.276, 2.193], [4.659, 0.897, 2.193], [6.212, 3.586, 2.193], [7.765, 6.276, 2.193], [0.0, 0.0, 2.781], [10.871, 2.69, 2.781], [12.424, 5.38, 2.781], [7.765, 8.069, 2.781], [4.659, 2.69, 2.781], [6.212, 5.38, 2.781], [10.871, 8.069, 2.781], [7.765, 2.69, 2.781], [9.318, 5.38, 2.781], [0.001, -0.006, 4.676], [10.877, 2.692, 4.676], [12.432, 5.375, 4.679], [7.762, 8.072, 4.676], [4.66, 2.695, 4.679], [6.206, 5.376, 4.677], [10.873, 8.071, 4.669], [7.761, 2.692, 4.671], [9.318, 5.379, 4.67], [7.766, 0.899, 5.269], [9.316, 3.583, 5.266], [10.875, 6.274, 5.269], [1.547, 0.9, 5.272], [3.111, 3.587, 5.301], [4.66, 6.271, 5.302], [4.662, 0.9, 5.27], [6.211, 3.588, 5.299], [7.76, 6.271, 5.268], [7.782, 0.899, 7.147], [9.323, 3.571, 7.142], [10.884, 6.269, 7.148], [7.753, 6.272, 7.148], [4.662, 0.904, 7.151], [1.531, 0.91, 7.16], [6.211, 3.588, 7.2], [3.11, 3.591, 7.209], [4.655, 6.273, 7.21], [3.1, 0.003, 7.713], [6.226, -0.001, 7.744], [9.318, 5.371, 7.734], [10.864, 2.701, 7.772], [13.966, 8.071, 7.776], [7.774, 2.686, 7.785], [6.229, 5.382, 7.829], [12.403, 5.39, 7.826], [4.671, 2.67, 7.821], [3.01, 0.057, 9.561], [6.28, 0.033, 9.589], [9.313, 5.314, 9.572], [7.789, 2.68, 9.663], [1.57, 2.679, 9.68], [4.68, 8.063, 9.685], [6.218, 5.411, 9.74], [4.651, 2.651, 9.727], [12.417, 5.384, 9.748], [1.537, 0.911, 10.175], [4.652, 6.284, 10.227], [3.114, 3.579, 10.205], [9.327, 3.596, 10.273], [7.867, 6.358, 10.242], [7.774, 0.893, 10.281], [4.648, 0.749, 10.235], [6.23, 3.574, 10.282], [10.74, 6.34, 10.305], [9.27, 7.184, 11.405], [9.0, 3.416, 12.176], [6.619, 3.356, 12.135], [7.848, 1.336, 12.17], [4.61, 6.324, 12.429], [3.273, 3.397, 12.364], [11.166, 5.744, 12.617], [1.21, 1.189, 12.465], [5.148, 1.264, 12.743], [7.535, 5.726, 12.712], [7.785, 8.049, 14.223], [5.449, 4.029, 14.505], [10.125, 4.02, 14.678], [7.782, -0.044, 14.473], [7.784, 2.662, 14.786], [5.498, 6.734, 14.92], [10.053, 6.766, 14.943], [3.136, 2.632, 14.902], [12.422, 5.43, 15.061], [10.079, 1.33, 15.017], [5.465, 1.374, 15.279], [7.771, 5.392, 15.239], [2.476, 3.987, 17.368], [4.818, 8.02, 17.367], [7.136, 3.946, 17.384], [9.471, 8.0, 17.448], [4.795, 5.286, 17.301], [2.464, 1.262, 17.255], [9.443, 5.285, 17.41], [7.144, 1.247, 17.356], [4.82, 2.612, 17.164], [7.156, 6.649, 17.13], [9.48, 2.613, 17.125], [11.828, 6.626, 17.026], [3.868, 4.261, 20.038], [1.54, 0.227, 20.03], [8.537, 4.258, 20.015], [6.199, 0.231, 20.052], [6.164, 2.884, 19.772], [8.495, 6.921, 19.821], [10.826, 2.884, 19.749], [13.154, 6.919, 19.747], [3.846, 1.552, 19.748], [6.18, 5.589, 19.748], [8.516, 1.546, 19.79], [10.847, 5.584, 19.804]]}, "structure_relaxed_in_r2scan": {"lattice_angstrom": [[9.318, 0.0, 0.0], [4.659, 8.069, 0.0], [-2.604, -2.27, 37.603]], "species": ["V", "V", "V", "V", "Au", "Au", "Au", "Au", "Au", "Au", "Au", "Au", "V", "V", "V", "V", "Au", "Au", "Au", "Au", "Au", "Au", "Au", "Au", "Al", "Al", "Al", "Al", "Al", "Al", "Al", "Al", "Al", "N", "N", "N", "N", "N", "N", "N", "N", "N", "Al", "Al", "Al", "Al", "Al", "Al", "Al", "Al", "Al", "N", "N", "N", "N", "N", "N", "N", "N", "N", "Al", "Al", "Al", "Al", "Al", "Al", "Al", "Al", "Al", "N", "N", "N", "N", "N", "N", "N", "N", "N", "Al", "Al", "Al", "Al", "Al", "Al", "Al", "Al", "Al", "N", "N", "N", "N", "N", "N", "N", "N", "N", "Al", "Al", "Al", "Al", "Al", "Al", "Al", "Al", "Al", "N", "N", "N", "N", "N", "N", "N", "N", "N", "Al", "Al", "Al", "Al", "Al", "Al", "Al", "Al", "Al", "N", "N", "N", "N", "N", "N", "N", "N", "N", "Al", "Al", "Al", "Al", "Al", "Al", "Al", "Al", "Al", "N", "N", "N", "N", "N", "N", "N", "N", "N", "Al", "Al", "Al", "Al", "Al", "Al", "Al", "Al", "Al", "N", "N", "N", "N", "N", "N", "N", "N", "N", "Al", "Al", "Al", "Al", "Al", "Al", "Al", "Al", "Al", "N", "N", "N", "N", "N", "N", "N", "N", "N", "V", "V", "V", "V", "Au", "Au", "Au", "Au", "Au", "Au", "Au", "Au", "Au", "Au", "Au", "Au", "Au", "Au", "V", "V", "V", "V", "Au", "Au", "Au", "Au", "Au", "Au", "Au", "Au", "V", "V", "V", "V", "V", "V", "V", "V", "Au", "Au", "Au", "Au", "Au", "Au", "Au", "Au"], "cartesian_positions_angstrom": [[4.855, 3.79, -15.48], [9.523, 3.801, -15.43], [7.183, 7.839, -15.399], [11.861, 7.846, -15.392], [9.534, 6.538, -15.336], [14.195, 6.511, -15.212], [11.87, 5.17, -15.367], [7.2, 2.492, -15.19], [11.863, 2.494, -15.218], [9.539, 1.137, -15.376], [7.205, 5.163, -15.376], [4.873, 1.137, -15.368], [11.581, 6.754, -13.214], [6.94, 6.755, -13.202], [4.618, 2.762, -13.226], [9.273, 2.724, -13.209], [9.243, 5.347, -12.798], [13.912, 8.043, -12.747], [11.561, 4.018, -12.643], [9.247, 8.021, -12.687], [6.941, 4.012, -12.616], [6.893, 1.307, -12.553], [4.594, 5.314, -12.532], [2.289, 1.314, -12.561], [3.13, 5.344, -10.298], [7.719, 2.682, -10.295], [6.2, 0.044, -10.307], [1.592, 2.684, -10.296], [6.183, 5.341, -10.298], [3.117, 0.043, -10.306], [4.662, 2.696, -10.199], [9.314, 5.375, -10.316], [9.317, 0.0, -10.231], [10.887, 6.288, -9.744], [7.741, 6.29, -9.739], [9.315, 3.562, -9.73], [4.659, 6.274, -9.638], [7.765, 0.899, -9.634], [3.114, 3.579, -9.617], [6.203, 3.581, -9.606], [4.657, 0.91, -9.631], [1.553, 0.899, -9.634], [10.878, 6.282, -7.802], [7.752, 6.283, -7.8], [9.316, 3.574, -7.795], [6.212, 3.587, -7.721], [3.103, 3.586, -7.727], [4.657, 0.896, -7.736], [7.763, 0.898, -7.743], [4.658, 6.274, -7.744], [1.553, 0.898, -7.743], [9.316, 5.381, -7.225], [12.414, 5.385, -7.17], [7.772, 2.693, -7.164], [6.217, 5.386, -7.166], [10.869, 8.062, -7.172], [10.862, 2.693, -7.166], [13.975, 8.069, -7.16], [7.763, 8.062, -7.17], [4.657, 2.688, -7.148], [-0.001, -0.0, -5.263], [10.865, 2.692, -5.267], [12.418, 5.383, -5.269], [7.764, 8.064, -5.269], [4.658, 2.689, -5.254], [6.215, 5.383, -5.266], [10.87, 8.064, -5.27], [7.769, 2.692, -5.265], [9.317, 5.38, -5.296], [7.762, 0.897, -4.682], [9.317, 3.594, -4.684], [10.864, 6.273, -4.685], [1.554, 0.897, -4.682], [3.103, 3.588, -4.681], [4.658, 6.275, -4.681], [4.658, 0.894, -4.681], [6.213, 3.588, -4.681], [7.77, 6.274, -4.684], [7.765, 0.897, -2.781], [9.318, 3.586, -2.781], [10.871, 6.276, -2.781], [1.553, 0.897, -2.781], [3.106, 3.586, -2.781], [4.659, 6.276, -2.781], [4.659, 0.897, -2.781], [6.212, 3.586, -2.781], [7.765, 6.276, -2.781], [0.0, 0.0, -2.193], [10.871, 2.69, -2.193], [12.424, 5.38, -2.193], [7.765, 8.069, -2.193], [4.659, 2.69, -2.193], [6.212, 5.38, -2.193], [10.871, 8.069, -2.193], [7.765, 2.69, -2.193], [9.318, 5.38, -2.193], [0.0, 0.0, -0.294], [10.871, 2.69, -0.294], [12.424, 5.38, -0.294], [7.765, 8.069, -0.294], [4.659, 2.69, -0.294], [6.212, 5.38, -0.294], [10.871, 8.069, -0.294], [7.765, 2.69, -0.294], [9.318, 5.38, -0.294], [7.765, 0.897, 0.294], [9.318, 3.586, 0.294], [10.871, 6.276, 0.294], [1.553, 0.897, 0.294], [3.106, 3.586, 0.294], [4.659, 6.276, 0.294], [4.659, 0.897, 0.294], [6.212, 3.586, 0.294], [7.765, 6.276, 0.294], [7.765, 0.897, 2.193], [9.318, 3.586, 2.193], [10.871, 6.276, 2.193], [1.553, 0.897, 2.193], [3.106, 3.586, 2.193], [4.659, 6.276, 2.193], [4.659, 0.897, 2.193], [6.212, 3.586, 2.193], [7.765, 6.276, 2.193], [0.0, 0.0, 2.781], [10.871, 2.69, 2.781], [12.424, 5.38, 2.781], [7.765, 8.069, 2.781], [4.659, 2.69, 2.781], [6.212, 5.38, 2.781], [10.871, 8.069, 2.781], [7.765, 2.69, 2.781], [9.318, 5.38, 2.781], [-0.001, -0.008, 4.683], [10.876, 2.689, 4.682], [12.428, 5.373, 4.686], [7.76, 8.068, 4.686], [4.657, 2.691, 4.686], [6.206, 5.374, 4.683], [10.87, 8.066, 4.676], [7.759, 2.689, 4.678], [9.315, 5.377, 4.676], [7.763, 0.895, 5.257], [9.315, 3.582, 5.253], [10.872, 6.271, 5.261], [1.544, 0.898, 5.263], [3.109, 3.585, 5.291], [4.658, 6.268, 5.291], [4.661, 0.896, 5.262], [6.209, 3.585, 5.285], [7.759, 6.268, 5.262], [7.775, 0.889, 7.147], [9.322, 3.571, 7.14], [10.881, 6.264, 7.154], [7.75, 6.267, 7.158], [4.658, 0.894, 7.159], [1.528, 0.904, 7.167], [6.206, 3.584, 7.195], [3.109, 3.585, 7.212], [4.652, 6.267, 7.211], [3.092, -0.002, 7.689], [6.222, -0.009, 7.727], [9.316, 5.365, 7.719], [10.859, 2.698, 7.755], [13.961, 8.064, 7.76], [7.771, 2.681, 7.75], [6.22, 5.374, 7.809], [12.405, 5.383, 7.803], [4.668, 2.667, 7.794], [3.027, 0.041, 9.564], [6.25, 0.012, 9.6], [9.312, 5.329, 9.582], [7.784, 2.673, 9.636], [1.568, 2.677, 9.679], [4.673, 8.052, 9.689], [6.22, 5.41, 9.744], [4.64, 2.633, 9.722], [12.413, 5.379, 9.746], [1.531, 0.906, 10.146], [4.651, 6.276, 10.221], [3.112, 3.572, 10.177], [9.315, 3.591, 10.259], [7.848, 6.344, 10.205], [7.762, 0.89, 10.252], [4.64, 0.762, 10.188], [6.23, 3.563, 10.253], [10.764, 6.317, 10.27], [9.257, 7.148, 11.52], [8.988, 3.408, 12.15], [6.613, 3.305, 12.095], [7.834, 1.327, 12.133], [4.61, 6.354, 12.429], [3.25, 3.396, 12.359], [11.182, 5.733, 12.591], [1.208, 1.202, 12.44], [5.099, 1.269, 12.728], [7.487, 5.697, 12.722], [7.8, 8.015, 14.208], [5.487, 4.018, 14.466], [10.176, 4.01, 14.608], [7.813, -0.066, 14.426], [7.835, 2.648, 14.726], [5.518, 6.701, 14.953], [10.093, 6.746, 14.946], [3.189, 2.62, 14.9], [12.452, 5.41, 15.064], [10.104, 1.295, 15.057], [5.528, 1.344, 15.237], [7.812, 5.361, 15.236], [2.564, 3.978, 17.37], [4.905, 8.018, 17.398], [7.224, 3.938, 17.372], [9.566, 8.004, 17.454], [4.877, 5.275, 17.289], [2.556, 1.248, 17.204], [9.525, 5.282, 17.363], [7.23, 1.247, 17.295], [4.923, 2.592, 17.098], [7.254, 6.642, 17.11], [9.58, 2.608, 16.933], [11.923, 6.617, 16.984], [3.831, 4.438, 20.006], [1.505, 0.403, 19.984], [8.501, 4.424, 19.988], [6.162, 0.404, 20.034], [6.131, 3.034, 19.732], [8.474, 7.074, 19.797], [10.794, 3.038, 19.723], [13.127, 7.074, 19.75], [3.822, 1.706, 19.684], [6.164, 5.741, 19.7], [8.49, 1.702, 19.736], [10.827, 5.736, 19.748]]}}], "run_times": ["structure search with the learned potential PET-MAD, 2 runs (179 to 232 atoms): 1,258 to 1,259 s each on 16 vCPUs (AMD EPYC).", "r²SCAN relaxation in our DFT code, 2 runs (179 to 232 atoms): 405 to 655 s each on 16 vCPUs (Intel Xeon).", "r²SCAN single point in our DFT code (179 atoms): 1,521 s on 16 vCPUs (Intel Xeon).", "r²SCAN single point in our DFT code (232 atoms): 888 s on 16 vCPUs (Intel Xeon)."]}